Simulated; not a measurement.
{"formula": "Sr2Cu4InSn3", "space_group": "P-4m2", "property": "Mössbauer parameters", "of": {"nucleus": "119Sn"}, "method": {"name": "r²SCAN", "program": "dft", "known_error": "In our tests its isomer shifts missed 27 measured ones by 0.12 mm/s on average, and its splittings were typically a quarter off, and too large for tin(II)."}, "notes": ["The parameters are for atoms at rest. Velocities are for the γ ray of 23.87 keV. The splitting has the sign of eQVzz, for the excited level's tabulated quadrupole moment Q of −132 mb (Stone, IAEA, INDC(NDS)-0833, 2021). A site's number counts its element's sites in the structure's order.", "The isomer shift is against CaSnO₃ or SnO₂, from the density at the nucleus by a straight line that is fitted to the measured shifts of 27 sites. How well it ranks similar crystals hasn't been tested.", "Spin–orbit coupling is left out, which can move the gradients at and beside In and Sn. In our tests it moved some heavy elements' by next to nothing, and Bi's in Bi₂Se₃ by over half."], "values": {"sites": {"Sn1": {"isomer_shift_mm_per_s": 1.92, "quadrupole_splitting_mm_per_s": 0.92, "Vzz_1e21_V_per_m2": -11.0, "asymmetry": 0, "Vzz_axis": "along c"}, "Sn2": {"isomer_shift_mm_per_s": 1.84, "quadrupole_splitting_mm_per_s": -0.26, "Vzz_1e21_V_per_m2": 3.13, "asymmetry": 0.24, "Vzz_axis": "along c (towards a neighbouring Cu)"}}, "mean_isomer_shift_mm_per_s": 1.87}, "structure": {"cell": {"a": 4.507, "c": 10.833}, "sites": [["Sr", "2g", 0, 0.5, 0.2402], ["Cu", "1a", 0, 0, 0], ["Cu", "1b", 0.5, 0.5, 0], ["Cu", "2g", 0, 0.5, 0.6356], ["In", "1c", 0.5, 0.5, 0.5], ["Sn", "1d", 0, 0, 0.5], ["Sn", "2g", 0, 0.5, 0.8758]], "relaxed_in": "r²SCAN", "starting_structure": "a calculated one from the Alexandria database"}, "ground_state": {"method": "r²SCAN", "program": "dft", "energy_above_hull_meV_per_atom": 28, "magnetic_order": "none"}, "notes_on_the_results": {"notes": ["At Sn2, a coarser mesh of k-points changes the quadrupole splitting by 0.02 mm/s.", "By Löwdin's projections, Sn1's valence shell holds 1.39 s and 2.94 p electrons, of which the p orbital along the axis of Vzz holds 1.12 electrons, and the two across it 0.91 each on average; Sn2's valence shell holds 1.43 s and 3.24 p electrons, of which the p orbital along the axis of Vzz holds 1.04 electrons, and the two across it 1.10 each on average. These counts move charge from anions to cations, so they compare only between sites with like neighbours, and to about 0.03 electron. In our tests such counts followed large changes of a gradient, but not always those of about 10%. In a few test crystals an s electron was worth about +3.6 mm/s of shift, and a p electron −0.4."]}, "run_times": {"this_property": ["r²SCAN single point with electric field gradients (10 atoms, 1,800 k-points): 30 s on 16 vCPUs (AMD EPYC).", "r²SCAN single point with electric field gradients (10 atoms, 784 k-points): 58 s on 4 vCPUs (AMD EPYC).", "r²SCAN single point (10 atoms, 384 k-points): 46 s on 4 vCPUs (AMD EPYC).", "Together these used 15 vCPU-minutes."]}}